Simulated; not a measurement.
{"formula": "TiC", "space_group": "Fm-3m", "property": "thermal expansion", "method": {"name": "the quasi-harmonic approximation to first order (Grüneisen's relation), by finite displacements in r²SCAN", "program": "The DFT code for the forces and stresses, with our own scripts for the phonons and their sums", "known_error": "In our test of r²SCAN on 24 metals, mostly elements, the mean coefficient near 300 K was typically 10% from the measured one, and nine in ten were within 27%."}, "notes": ["The phonons are frozen waves at 5 special wavevectors, in supercells of up to 8 atoms, with the crystal pulled and pushed by up to 0.8%.", "The modes and the stiffness are kept as at 0 K, so above 300 K a real crystal's coefficient usually rises further than these do.", "The full quasi-harmonic approximation, which lets the crystal soften as it swells, is no surer than the first order. Here it takes each frequency as a straight line in the strain, which raised its value by 1 to 8% in our test on seven cubic crystals.", "In our test, a finer set of wavevectors typically moved the Grüneisen parameter of a group of modes by under 0.1, but by up to 0.4, and its mean frequency by up to 6%.", "Left out are defects, melting and other changes of phase, and any anharmonicity beyond the modes' shift with strain.", "The electrons are smeared by 0.25 eV, which weakens any anomaly that comes from the Fermi surface.", "A mean coefficient is over the directions, and at one temperature unless a range is named. The bulk moduli are Reuss's bound. Those at 0 and 300 K are the static lattice's at those temperatures' volumes, so they have only the softening that comes from swelling. The modes are grouped by frequency, and their Grüneisen parameters are weighted by heat capacity. Those, the thermal pressures and any compliances are at the volume of 0 K with zero-point motion, and the mean coefficient is the thermal pressure over three times the modulus there."], "values": {"mean_linear_expansion_at_300_K_1e-6_per_K": 5.9, "mean_linear_expansion_by_temperature_1e-6_per_K": {"100 K": 1.4, "200 K": 4.2, "300 K": 5.9, "400 K": 6.8, "500 K": 7.3, "700 K": 7.8, "1000 K": 8.1, "1300 K": 8.2}, "mean_linear_expansion_from_300_to_1000_K_1e-6_per_K": 7.5, "fully_quasi_harmonic_expansion_at_300_K_1e-6_per_K": 6.0, "mean_gruneisen_parameter_at_300_K": 1.62, "mean_frequency_by_half_of_the_modes_cm-1": {"lower": 296, "upper": 597}, "gruneisen_parameter_by_half_of_the_modes": {"lower": 1.7, "upper": 1.4}, "part_of_mean_expansion_by_half_of_the_modes_1e-6_per_K": {"lower": 3.9, "upper": 2.0}, "thermal_pressure_at_300_K_MPa_per_K": 4.5, "zero_point_swelling_percent_of_volume": 0.76, "volume_at_300_K_Å3_per_atom": 10.23, "density_at_300_K_g_per_cm3": 4.86, "static_bulk_modulus_GPa": 262, "bulk_modulus_at_0_K_GPa": 256, "bulk_modulus_at_300_K_GPa": 254, "heat_capacity_at_constant_pressure_at_300_K_J_per_K_mol_atoms": 17.3, "specific_heat_at_300_K_J_per_g_K": 0.579, "electrons_part_of_heat_capacity_J_per_K_mol_atoms": 0.1}, "measured": ["The measured bulk modulus is 240 GPa (quoted by Jochym et al., arXiv:1301.6077, 2013).", "The measured heat capacity is 16.95 J/(K·mol of atoms), at 300 K (quoted by Nath et al., arXiv:1603.06924, 2016).", "The measured mean linear thermal expansion is 7.98 × 10⁻⁶/K, a mean over that range, from 298 to 1,273 K, by x-ray diffraction, on a powder from a sputtered film (Kickinger, thesis, 2018).", "Measured: bulk modulus 240 GPa.", "Measured: bulk modulus 242 GPa (rock-salt).", "Measured: density 4.93 g/cm³ (face-centred cubic, 298 K).", "Measured: density 4.93 g/cm³ (cubic, 293 K).", "Measured: density 4.9 g/cm³ (cubic).", "Measured: heat capacity 32.6 J/(mol K) (cubic, ceramic, 293 K).", "Measured: heat capacity 8.04 cal/(mol K) (293 K).", "Measured: heat capacity 33.8 J/(mol K) (NaCl type).", "Measured: linear thermal expansion coefficient 7.4 10⁻⁶/K (mean value).", "Measured: linear thermal expansion coefficient 7.4 10⁻⁶/K (fcc).", "Measured: volume 10.13 Å³/atom (diffraction)."], "structure": {"cell": {"a": 4.328}, "sites": [["Ti", "4a", 0, 0, 0], ["C", "4b", 0.5, 0.5, 0.5]], "relaxed_in": "r²SCAN", "starting_structure": "a measured one from the Crystallography Open Database"}, "ground_state": {"method": "r²SCAN", "program": "dft", "energy_above_hull_meV_per_atom": 0, "magnetic_order": "none"}, "notes_on_the_results": {"notes": ["The wavevectors were chosen by the learned potentials PET-OMAD and PET-MAD, which give 5.4 and 6.1 × 10⁻⁶/K for the mean coefficient, on structures that the potentials relaxed and DFT didn't. In our tests such a set typically missed a denser one's mean coefficient by 1%, and one time in ten by 4%.", "No mode at these wavevectors has a negative Grüneisen parameter.", "In DFT the crystal passes our test of stability at the wavevectors that give these numbers, near the volume that zero-point motion gives it. It is stable throughout the zone in the learned potentials PET-OMAD, PET-MAD and PET-OMat, on structures that the potentials relaxed and DFT didn't.", "A separate calculation of its harmonic spectrum, by frozen waves, found no imaginary mode at its own wavevectors."]}, "run_times": {"this_property": ["The learned potential PET-OMAD, relaxation, and quasi-harmonic phonons in supercells (2-atom unit cell): 29 s on 4 vCPUs (AMD EPYC).", "The learned potential PET-MAD, relaxation, and quasi-harmonic phonons in supercells (2-atom unit cell): 31 s on 4 vCPUs (Intel Xeon).", "The learned potential PET-OMat, relaxation, and quasi-harmonic phonons in supercells (2-atom unit cell): 29 s on 4 vCPUs (AMD EPYC).", "r²SCAN single point, 18 runs: from 2 s (2 atoms, 22×22×22 k-mesh) to 19 s (8 atoms, 392 k-points) on 4 vCPUs (AMD EPYC), summing to 3.4 min.", "Together these used 20 vCPU-minutes."]}}